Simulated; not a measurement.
{"formula": "GaCrSe3", "space_group": "Cmc2_1", "property": "band gap and magnetic moments under pressure", "method": {"name": "r²SCAN+rVV10, from cells of slightly less and more volume with the shape and atoms relaxed, at 0 K", "program": "dft", "known_error": "In our tests of r²SCAN on nine mostly stiff crystals without moments, the gap's dE/d ln V was on average 1.0 eV from the measured one and its dE/dP 7 meV per GPa, though a soft crystal's error per GPa can be many times that, and those tests say nothing of a magnet's slopes."}, "notes": ["Its molecules, chains or layers are only weakly bound to one another, so the modulus, and any slope per GPa, is rough.", "The remaining notes are on the crystal's structure and ground state.", "Without a U, the gap in r²SCAN+rVV10 of a compound with moments on an open d shell can be several times too narrow.", "r²SCAN+rVV10 can choose the wrong magnetic order, or give one to a crystal that really has none."], "caution": "The crystal's structure or ground state is in some doubt; see the notes after the results.", "values": {"gap_slope_with_pressure_meV_per_GPa": -88.3, "gap_slope_with_log_volume_eV": 3.06, "least_direct_gap_slope_with_log_volume_eV": 2.77, "log_moment_slope_with_log_volume": 0.23, "hydrostatic_bulk_modulus_GPa": 34.6}, "structure": {"cell": {"a": 3.768, "b": 19.269, "c": 6.153}, "sites": [["Ga", "4a", 0, 0.1202, 0], ["Cr", "4a", 0, 0.3289, 0.0662], ["Se", "4a", 0, 0.1071, 0.3806], ["Se", "4a", 0, 0.2279, 0.7922], ["Se", "4a", 0, 0.4343, 0.3252]], "relaxed_in": "r²SCAN+rVV10", "starting_structure": "a calculated one from the Alexandria database"}, "ground_state": {"method": "r²SCAN+rVV10", "program": "dft", "energy_above_hull_meV_per_atom": 8, "band_gap_eV": 1.09, "magnetic_order": "antiferromagnetic"}, "notes_on_the_results": {"notes": ["With 2% less and more volume (steps of 0.02 in ln V), and the shape and atoms relaxed, in the same magnetic order, the pressure changes by +0.78 and −0.60 GPa, which is a bulk modulus of 34.6 GPa. Each 1% of volume changes a by 0.14%, b by 0.70% and c by 0.15%.", "The r²SCAN+rVV10 gap changes by −63 meV when squeezed and by +59 meV when stretched, so dE/d ln V is 3.06 eV and dE/dP is −88.3 meV per GPa.", "The least direct gap changes by −56 meV when squeezed and by +55 meV when stretched, so its dE/d ln V is 2.77 eV and its dE/dP is −79.9 meV per GPa.", "The integral of the spin density's size, which is 0.73 μB per atom, changes by −0.49% when squeezed and by +0.44% when stretched, so d ln m/d ln V is 0.23.", "The remaining notes are on the crystal's structure and ground state.", "The crystal lies 8 meV per atom above another structure of this formula, a measured one (COD 1540345) in space group Pnma.", "In its magnetic order, a distortion shifts atoms by up to 0.01 Å, which is averaged out in the structure that is given."]}, "run_times": {"this_property": ["r²SCAN+rVV10 relaxation in a fixed cell, 9 runs (20 atoms, 80 k-points, spin-polarised): from 37 s (1 step) to 2.3 min (4 steps) on 16 vCPUs (Intel Xeon), summing to 14 min.", "r²SCAN+rVV10 single point with band energies, 3 runs (20 atoms, 80 k-points, bands at 34 k-points, spin-polarised): 41 to 68 s each on 16 vCPUs, summing to 2.8 min.", "Together these used 4.4 vCPU-hours."]}}